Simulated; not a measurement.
{"formula": "Ti2FePdSb2", "space_group": "I-42d", "property": "relaxed structure and formation energy", "method": {"name": "r²SCAN", "program": "dft", "known_error": "On compounds other than oxides and halides in our tests, it missed measured formation enthalpies by 0.06 eV per atom and volumes by 1.6% on average. Its competing phases and elements may have used one too. Put on one zero, their energies agreed within 0.13 meV per atom in nine of ten, but about one magnetic run in fifty ended in another state."}, "notes": ["A learned potential took the relaxation's first steps, and DFT finished it. No distortion of lower symmetry was looked for, except any that an order of spins or orbitals brings, so the crystal may be unstable against one.", "The values with spin–orbit coupling rest on a further run, with no atom moved and the spins started along c. All the others leave it out.", "The hull is built from a list of measured and predicted phases of these elements, in the same method. Most of those were relaxed by a learned potential and then loosely by DFT, which in a few left the potential's cell as it was.", "In our tests the cohesive energies of 22 transition metals missed by 0.4 eV per atom on average, and a compound carries its elements' errors in proportion.", "Our list of phases has no other structure of this formula, so none was compared.", "r²SCAN puts the magnetic metals Cr, Fe and Co too low in energy beside many of their compounds, so one that has been made can seem unstable, most of all where that element is among its competing phases. In our tests, the formation energies of CoSb, Co₂P, Zr₂Co, HfCo₂, FeGe, FeSi and Cr₃Si lay about 0.1 to 0.2 eV per atom above measured ones, but those of Pt's alloys with Cr or Fe (CrPt₃, FePt, FePt₃ and Fe₃Pt) lay about as far below.", "r²SCAN's large moments can open a gap in a chalcogenide or pnictide of Fe, Co or Ni that is really a metal, as FeSe is, though a real gap may also be over twice as wide.", "r²SCAN can choose the wrong magnetic order, or give one to a crystal that really has none."], "values": {"formation_energy_eV_per_atom": -0.581, "energy_above_hull_meV_per_atom": 0, "cohesive_energy_eV_per_atom": 4.45, "band_gap_eV": 0.48, "gap_is_direct": false, "least_direct_gap_eV": 0.65, "density_g_per_cm3": 7.57, "volume_Å3_per_atom": 18.34, "magnetic_order": "ferrimagnetic", "kind_of_order_is_decided_in_this_method": true, "net_moment_μB_per_formula_unit": 0.0, "formation_energy_with_spin_orbit_eV_per_atom": -0.579, "band_gap_with_spin_orbit_eV": 0.48, "dimensions_of_bonding": 3, "is_polar": false, "nearest_neighbours_Å": {"Ti–Fe": 2.56, "Fe–Sb": 2.57, "Pd–Sb": 2.66}, "neighbours": {"Ti": "2 Fe at 2.56 Å, 2 Pd at 2.67 Å and 6 Sb at 2.85 to 3.21 Å", "Fe": "4 Ti at 2.56 Å and 4 Sb at 2.57 Å", "Pd": "4 Sb at 2.66 Å and 4 Ti at 2.67 Å", "Sb": "2 Fe at 2.57 Å, 2 Pd at 2.66 Å and 6 Ti at 2.85 to 3.21 Å"}, "lowest_mixture_of_other_formulas": [{"formula": "Ti3Pd4Sb4", "space_group": "I-42m", "share_of_atoms": 0.458, "formation_energy_eV_per_atom": -0.656, "structure_is_from": "OQMD"}, {"formula": "TiSb", "space_group": "P6_3/mmc", "share_of_atoms": 0.333, "formation_energy_eV_per_atom": -0.567, "structure_is_from": "the Materials Project"}, {"formula": "TiFe2", "space_group": "Fd-3m", "share_of_atoms": 0.125, "formation_energy_eV_per_atom": -0.218, "structure_is_by_analogy": true}, {"formula": "Fe", "share_of_atoms": 0.083}], "energy_above_that_mixture_meV_per_atom": -64}, "structure": {"cell": {"a": 6.061, "c": 11.979}, "sites": [["Ti", "8d", 0.2342, 0.25, 0.125], ["Fe", "4a", 0, 0, 0], ["Pd", "4b", 0, 0, 0.5], ["Sb", "8d", 0.7635, 0.25, 0.125]], "relaxed_in": "r²SCAN", "before_relaxation": {"source": "a calculated one from the Open Quantum Materials Database", "space_group": "I-42d", "cell": {"a": 6.079, "c": 11.982}, "sites": [["Ti", "8d", 0.2325, 0.25, 0.125], ["Fe", "4a", 0, 0, 0], ["Pd", "4b", 0, 0, 0.5], ["Sb", "8d", 0.7633, 0.25, 0.125]]}}, "notes_on_the_results": {"notes": ["The formation energy is relative to ω-Ti (lower in r²SCAN than its usual form), ferromagnetic bcc Fe, fcc Pd (ferromagnetic in r²SCAN, unlike the real metal; the moments lower it by about 10 meV per atom) and rhombohedral Sb.", "The TiFe₂ in the mixture lies 7 meV per atom below a measured form, which is in space group P6_3/mmc (COD 1539904).", "The relaxed crystal is itself among the listed phases, one from OQMD.", "The band gap is indirect, from the zone-boundary point k = (0.5, 0.5, 0) to a point near k = (0, 0, 0.56). Both edges of the gap belong to the spin of the negative moments. The least direct gap within one spin lies at Γ. Here k is in the reciprocal axes of the conventional cell."]}, "run_times": {"relaxation_and_ground_state": ["The learned potential PET-OMat, first guess at the structure, which DFT may not use (12 atoms): 7 s on 4 vCPUs (Intel Xeon).", "r²SCAN single point, 7 runs (12 atoms, 75 k-points, spin-polarised): from 54 s to 5.7 min (light settings) on 4 vCPUs (AMD EPYC), summing to 14 min.", "r²SCAN single point, 4 runs (spin-polarised, light settings): from 46 s (24 atoms, 32 k-points) to 2.7 min (12 atoms, 75 k-points) on 16 vCPUs (AMD EPYC), summing to 5.9 min.", "r²SCAN relaxation (12 atoms, 5×5×5 k-mesh, spin-polarised, 5 steps): 26 s on 16 vCPUs (AMD EPYC).", "r²SCAN relaxation (12 atoms, 5×5×5 k-mesh, 5 steps): 27 s on 4 vCPUs (AMD EPYC).", "r²SCAN single point, 8 runs (12 atoms): from 11 s (75 k-points, light settings) to 64 s (200 k-points, spin-polarised) on 4 vCPUs (AMD EPYC), summing to 4.1 min.", "r²SCAN single point, 2 runs (24 atoms, spin-polarised): 32 s (32 k-points, light settings) and 73 s (108 k-points) on 16 vCPUs (AMD EPYC).", "r²SCAN single point with band energies (12 atoms, 6×6×6 k-mesh, bands at 71 k-points, spin-polarised): 33 s on 16 vCPUs (AMD EPYC).", "r²SCAN single point with band energies, 2 runs (12 atoms, spin-polarised): 17 s (75 k-points, bands at 12 k-points) and 33 s (6×6×6 k-mesh, bands at 13 k-points) on 4 vCPUs (AMD EPYC).", "r²SCAN+SOC single point with band energies (12 atoms, 75 k-points, bands at 12 k-points): 95 s on 16 vCPUs (AMD EPYC).", "Together these used 4.0 vCPU-hours."]}}